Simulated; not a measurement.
{"formula": "NaCoIO6", "space_group": "P312", "property": "relaxed structure and formation energy", "method": {"name": "r²SCAN", "program": "dft", "known_error": "On oxides and halides in our tests, it missed measured formation enthalpies by 0.07 eV per atom and volumes by 1% on average. Its competing phases and elements may have used any of our builds. Put on one zero, their energies agreed within 0.13 meV per atom in nine of ten, but about one magnetic run in fifty ended in another state."}, "notes": ["A learned potential took the relaxation's first steps, and DFT finished it. No distortion of lower symmetry was looked for, except any that an order of spins or orbitals brings, so the crystal may be unstable against one.", "The values with spin–orbit coupling rest on a further run, with no atom moved and the spins started along c. All the others leave it out.", "The hull is built from a list of measured and predicted phases of these elements, in the same method. Most of those were relaxed by a learned potential and then loosely by DFT, which in a few left the potential's cell as it was.", "In our tests the cohesive energies of 22 transition metals missed by 0.4 eV per atom on average, and a compound carries its elements' errors in proportion.", "Our list of phases has no other structure of this formula, so none was compared.", "r²SCAN can choose the wrong magnetic order, or give one to a crystal that really has none."], "caution": "Some of these results are doubtful; see the notes after them.", "structure": {"cell": {"a": 4.952, "c": 5.182}, "sites": [["Na", "1a", 0, 0, 0], ["Co", "1d", "1/3", "2/3", 0.5], ["I", "1f", "2/3", "1/3", 0.5], ["O", "6l", 0.0039, 0.3769, 0.7031]], "relaxed_in": "r²SCAN", "before_relaxation": {"source": "a calculated one from the Alexandria database", "space_group": "P312", "cell": {"a": 5.007, "c": 5.33}, "sites": [["Na", "1a", 0, 0, 0], ["Co", "1d", "1/3", "2/3", 0.5], ["I", "1f", "2/3", "1/3", 0.5], ["O", "6l", 0.004, 0.3795, 0.7015]]}}, "values": {"formation_energy_eV_per_atom": -0.892, "energy_above_hull_meV_per_atom": 16, "cohesive_energy_eV_per_atom": 3.57, "band_gap_eV": 0.76, "gap_is_direct": false, "least_direct_gap_eV": 0.77, "density_g_per_cm3": 4.6, "volume_Å3_per_atom": 12.23, "magnetic_order": "ferromagnetic", "kind_of_order_is_decided_in_this_method": false, "net_moment_μB_per_formula_unit": 1.0, "formation_energy_with_spin_orbit_eV_per_atom": -0.883, "band_gap_with_spin_orbit_eV": 0.76, "dimensions_of_bonding": 3, "is_polar": false, "nearest_neighbours_Å": {"Co–O": 1.87, "I–O": 1.89, "Na–O": 2.41}, "neighbours": {"Na": "6 O at 2.41 Å [NaO₆ octahedron, angles 84 to 97°]", "Co": "6 O at 1.87 Å [CoO₆ octahedron, angles 82 to 97°]", "I": "6 O at 1.89 Å [IO₆ octahedron, angles 80 to 97°]", "O": "1 Co at 1.87 Å, 1 I at 1.89 Å (Co–O–I 99°) and 1 Na at 2.41 Å"}, "shortest_distances_of_other_pairs_Å": {"Na–Co": 3.86}, "lowest_mixture_of_other_formulas": [{"formula": "NaIO3", "space_group": "Pnma", "share_of_atoms": 0.556, "formation_energy_eV_per_atom": -0.956, "structure_is_from": "the Materials Project"}, {"formula": "CoO2", "space_group": "Pnnm", "share_of_atoms": 0.333, "formation_energy_eV_per_atom": -1.12, "structure_is_from": "our own calculations"}, {"formula": "O2", "space_group": "C2/m", "share_of_atoms": 0.111, "formation_energy_eV_per_atom": -0.028, "structure_is_from": "the Materials Project"}], "energy_above_that_mixture_meV_per_atom": 16}, "notes_on_the_results": {"notes": ["Through its 6 O, Na shares corners with 6 Co and 6 I. Through its 6 O, Co shares edges with 3 I, and corners with 6 Na. Through its 6 O, I shares edges with 3 Co, and corners with 6 Na.", "The formation energy is relative to bcc Na, ferromagnetic fcc Co (lower in r²SCAN than its usual form), solid I₂ and O₂ molecules.", "The magnetic order is undecided, since the lowest states are too close to rank with confidence.", "The gap depends on the order: in r²SCAN and on the same k-points, another state, with opposed spins and no net moment, has a gap that is 0.12 eV wider.", "A distortion to a lower symmetry strains the crystal by up to 0.6% and shifts atoms by up to 0.06 Å, which is averaged out in the structure that is given. Before that averaging, Co has 6 O at 1.81 to 1.91 Å.", "Both edges of the gap belong to the minority spin. Its gap is called direct or indirect in the zone of the magnetic cell, which is twice as large as the crystal's primitive cell and folds its bands.", "Without a U, the gap in r²SCAN of a compound with moments on an open d shell can be several times too narrow."]}, "run_times": {"relaxation_and_ground_state": ["The learned potential PET-OMat, first guess at the structure, which DFT may not use (9 atoms): 10 s on 4 vCPUs (Intel Xeon).", "r²SCAN single point, 11 runs (9 atoms, spin-polarised): from 17 s (7×7×7 k-mesh, light settings) to 62 s (384 k-points, light settings) on 4 vCPUs, summing to 6.1 min.", "r²SCAN single point, 2 runs (spin-polarised): 12 s (18 atoms, 196 k-points, light settings) and 45 s (9 atoms, 10×10×10 k-mesh) on 16 vCPUs (Intel Xeon).", "r²SCAN relaxation (9 atoms, 448 k-points, spin-polarised, 6 steps): 74 s on 16 vCPUs (Intel Xeon).", "r²SCAN single point, 3 runs (9 atoms, light settings): from 6 s (7×7×7 k-mesh) to 34 s (6×6×6 k-mesh, spin-polarised) on 4 vCPUs, summing to 54 s.", "r²SCAN single point, 14 runs (spin-polarised): from 9 s (9 atoms, 360 k-points) to 1.8 min (36 atoms, 96 k-points, light settings) on 16 vCPUs, summing to 7.6 min.", "r²SCAN relaxation, 6 runs (spin-polarised): from 27 s (18 atoms, 72 k-points, 7 steps) to 3.4 min (36 atoms, 100 k-points, 6 steps) on 16 vCPUs (Intel Xeon), summing to 7.5 min.", "r²SCAN single point with band energies, 3 runs (18 atoms, spin-polarised): from 9 s (72 k-points, bands at 17 k-points) to 79 s (192 k-points, bands at 185 k-points) on 16 vCPUs, summing to 2.2 min.", "r²SCAN+SOC single point with band energies (18 atoms, 72 k-points, bands at 17 k-points): 27 s on 16 vCPUs (AMD EPYC).", "Together these used 5.8 vCPU-hours."]}}